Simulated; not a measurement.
{"formula": "Li6OsN4", "space_group": "P4_2/nmc", "property": "refractive index and optical absorption", "method": {"name": "r²SCAN by independent particles, moved to HSE06's gap, without excitons, local fields, phonons or spin–orbit coupling", "program": "dft", "known_error": "We have no test on magnets, and in our tests on 54 other crystals with direct gaps over 1.2 eV, it missed the refractive index measured below the gap by 3% on average."}, "notes": ["Spin–orbit coupling, which is left out, may change the gap and this spectrum.", "The onsets share the error of HSE06's gap. In our one test on a magnet of a 4d or 5d metal HSE06's gap was about 2 eV wider than the measured one, and in 44 magnetic insulators of 3d metals it missed by 0.7 eV on average.", "The remaining notes are on the crystal's structure and ground state.", "With spin–orbit coupling a gap in r²SCAN is usually too narrow, so it needn't be nearer the real one than the gap without.", "The magnetic orders were compared without spin–orbit coupling, which is strong on Os, and can change which is lowest.", "r²SCAN can choose the wrong magnetic order, or give one to a crystal that really has none."], "caution": "Some of these results are doubtful; see the notes after them.", "values": {"refractive_index_at_long_wavelengths": 2.59, "electronic_permittivity": 6.73, "refractive_index_at_589_nm": 1.67, "refractive_index_at_589_nm_by_polarisation": {"across c": 1.75, "along c": 1.74}, "birefringence_at_long_wavelengths": 0.394, "birefringence_at_589_nm": 0.007, "abbe_number": null, "onset_of_direct_absorption_at_1_per_μm_eV": 1.27, "onset_above_band_gap_eV": 0.03, "onset_of_direct_absorption_at_10_per_μm_eV": 1.75, "direct_absorption_at_589_nm_per_μm": 38, "efficiency_of_an_ideal_solar_cell_0.5_μm_thick_by_direct_absorption_percent": 29.1}, "structure": {"origin_choice": 2, "cell": {"a": 6.647, "c": 4.854}, "sites": [["Li", "4d", 0.25, 0.25, 0.155], ["Li", "8f", 0.5358, 0.4642, 0.25], ["Os", "2a", 0.75, 0.25, 0.75], ["N", "8g", 0.25, -0.0038, 0.4414]], "relaxed_in": "r²SCAN", "starting_structure": "a calculated one from the Materials Project"}, "ground_state": {"method": "r²SCAN", "program": "dft", "energy_above_hull_meV_per_atom": 0, "magnetic_order": "antiferromagnetic"}, "notes_on_the_results": {"notes": ["Every transition is moved up by 0.88 eV, which makes the least direct gap 1.26 eV, as in HSE06. The band gap in HSE06 is 1.24 eV, and without phonons nothing is absorbed between the two.", "The transition across r²SCAN's least direct gap is forbidden or nearly so: its Kane energy 2|p|²/m is under 0.01 eV. No transition at that point up to 3.0 eV higher has a mean Kane energy of 1 eV.", "The polarisations' onsets lie close together: their spread, from where one reaches 1 per μm to where all do, is 0.01 eV.", "Up to 8 eV, the mean ε₂, smoothed by 0.1 eV, has peaks of 8.1 at 2.0 eV, 4.9 at 4.2 eV, 6.4 at 5.3 eV and 6.4 at 7.6 eV.", "Light of 589 nm lies above the direct gap, so the index there is the real part of a complex one, which we haven't tested and which can change fast with the wavelength. The mean index doesn't rise from 656 nm to 486, where it is 3.32 and 2.13, so it has no Abbe number.", "Sunlight (AM1.5G) offers 38.3 mA/cm² above the band gap of 1.24 eV, of which a film 500 nm thick on a mirror, with no reflection at its front, absorbs 33.7. With only the radiative loss of a perfect absorber with that gap, a film's efficiency would be 29.1%. That is as uncertain as the absorption near the edge.", "The shift exceeds the gap that it corrects, so the strength of the absorption near the edge is uncertain. Where that absorption is strong, the index is uncertain too, even at long wavelengths. In a magnet one shift for all transitions is crude, and those within an ion's own shell, which colour many such crystals, are missing. If p, d or f levels of Os form a band edge, spin–orbit coupling mixes them, which can brighten a weak or forbidden transition, though not one that parity forbids.", "HSE06 can hold up moments and open a false gap in a compound of a 4d or 5d metal that is really a metal, as many ruthenates and molybdates are.", "The remaining notes are on the crystal's structure and ground state.", "Without a U, the gap in r²SCAN of a compound with moments on an open d shell can be several times too narrow."]}, "run_times": {"this_property": ["HSE06 single point with band energies (44 atoms, 3×3×3 k-mesh, bands at 6 k-points, spin-polarised): 71 s on 16 vCPUs (AMD EPYC).", "r²SCAN single point with independent-particle optics (44 atoms, 6×6×6 k-mesh, 233 bands, k·p interpolation between the k-points, spin-polarised): 2.0 min on 16 vCPUs (AMD EPYC).", "r²SCAN single point with independent-particle optics (44 atoms, 6×6×6 k-mesh, 1 k-point for the optics, 69 empty bands, spin-polarised): 40 s on 16 vCPUs (AMD EPYC).", "Together these used 62 vCPU-minutes."]}}